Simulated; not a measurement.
{"formula": "La2TeO6", "space_group": "P2_12_12_1", "property": "relaxed structure and formation energy", "method": {"name": "r²SCAN", "program": "dft", "known_error": "On oxides and halides in our tests, it missed measured formation enthalpies by 0.07 eV per atom and volumes by 1% on average. Its competing phases and elements may have used any of our builds. Put on one zero, their energies agreed within 0.13 meV per atom in nine of ten, but about one magnetic run in fifty ended in another state."}, "notes": ["A learned potential took the relaxation's first steps, and DFT finished it. No distortion of lower symmetry was looked for, except any that an order of spins or orbitals brings, so the crystal may be unstable against one.", "The values with spin–orbit coupling rest on a further run, with no atom moved. All the others leave it out.", "The hull is built from a list of measured and predicted phases of these elements, in the same method. Most of those were relaxed by a learned potential and then loosely by DFT, which in a few left the potential's cell as it was.", "A label such as La1 counts that element's sites, in the structure's order.", "The formation energy is relative to double hcp La, trigonal Te and O₂ molecules.", "The gap in r²SCAN is typically 20 to 30% too narrow, by our tests."], "structure": {"cell": {"a": 5.527, "b": 9.481, "c": 10.396}, "sites": [["La", "4a", 0.0266, 0.1049, 0.4555], ["La", "4a", 0.0283, 0.2179, 0.8588], ["Te", "4a", 0.0407, 0.496, 0.3603], ["O", "4a", 0.0671, 0.8535, 0.0202], ["O", "4a", 0.1678, 0.9462, 0.2788], ["O", "4a", 0.176, 0.6341, 0.2472], ["O", "4a", 0.2018, 0.6371, 0.8252], ["O", "4a", 0.2157, 0.1115, 0.064], ["O", "4a", 0.2469, 0.5843, 0.491]], "relaxed_in": "r²SCAN", "before_relaxation": {"source": "a calculated one from the Materials Project", "space_group": "P2_12_12_1", "cell": {"a": 5.518, "b": 9.466, "c": 10.38}, "sites": [["La", "4a", 0.026, 0.105, 0.456], ["La", "4a", 0.0286, 0.2177, 0.8589], ["Te", "4a", 0.0403, 0.4963, 0.3597], ["O", "4a", 0.0681, 0.8536, 0.021], ["O", "4a", 0.1675, 0.9464, 0.2798], ["O", "4a", 0.176, 0.6346, 0.2468], ["O", "4a", 0.2018, 0.6367, 0.8247], ["O", "4a", 0.2162, 0.1118, 0.065], ["O", "4a", 0.246, 0.5842, 0.4907]]}}, "values": {"formation_energy_eV_per_atom": -2.741, "energy_above_hull_meV_per_atom": 0, "cohesive_energy_eV_per_atom": 5.76, "band_gap_eV": 3.88, "gap_is_direct": false, "least_direct_gap_eV": 3.95, "density_g_per_cm3": 6.11, "volume_Å3_per_atom": 15.13, "magnetic_order": "none", "formation_energy_with_spin_orbit_eV_per_atom": -2.734, "band_gap_with_spin_orbit_eV": 3.88, "least_direct_gap_with_spin_orbit_eV": 3.95, "dimensions_of_bonding": 3, "is_polar": false, "nearest_neighbours_Å": {"Te–O": 1.91, "La–O": 2.38}, "neighbours": {"La1 and La2": "7 O at 2.38 to 2.74 Å [more O from 3.17 Å]", "Te": "6 O at 1.91 to 1.96 Å [TeO₆ octahedron, angles 84 to 98°]", "O1, O2, O3 and O4": "1 Te at 1.91 to 1.94 Å and 2 La at 2.38 to 2.62 Å", "O5 and O6": "1 Te at 1.96 Å and 3 La at 2.43 to 2.74 Å"}, "lowest_mixture_of_other_formulas": [{"formula": "La6TeO12", "space_group": "R-3", "share_of_atoms": 0.704, "formation_energy_eV_per_atom": -3.271, "structure_is_by_analogy": true}, {"formula": "TeO3", "space_group": "R-3c", "share_of_atoms": 0.296, "formation_energy_eV_per_atom": -0.932, "structure_is_from": "the Materials Project"}], "energy_above_that_mixture_meV_per_atom": -164}, "measured": ["The measured optical gap is about 4.3 eV, at an unstated temperature, from a diffuse-reflectance Tauc plot, on a powder, taken here to be of the form with space group P2_12_12_1 (Orr et al., Inorganic Chemistry, 2022)."], "notes_on_the_results": {"notes": ["Through its 7 O, La1 shares edges with 2 La and 3 Te, and corners with 5 La and 1 Te. Through its 7 O, La2 shares edges with 4 La and 2 Te, and corners with 3 La and 3 Te. Through its 6 O, Te shares edges with 5 La, and corners with 4 La.", "Learned potentials relaxed some other structures of this formula and put them higher, and DFT didn't calculate them, so one may still be lower. The nearest are in space groups P321 and R-3, and are estimated to lie about 30 and 90 meV per atom higher.", "The relaxed crystal is itself among the listed phases, one from the Materials Project, and the Materials Project or the COD lists a sample in its space group.", "No moments survive from a start with parallel spins.", "The band gap is indirect, from a point near k = (0.28, 0, 0) to Γ. The least direct gap lies at Γ. Here k is in the reciprocal axes of the conventional cell."]}, "run_times": {"relaxation_and_ground_state": ["The learned potential PET-MAD, first guess at the structure, which DFT may not use (36 atoms): 13 s on 4 vCPUs (Intel Xeon).", "r²SCAN single point, 2 runs (36 atoms): 20 s (24 k-points, spin-polarised) and 24 s (72 k-points) on 16 vCPUs (AMD EPYC).", "r²SCAN single point (36 atoms, 12 k-points): 18 s on 4 vCPUs (AMD EPYC).", "r²SCAN relaxation (36 atoms, 24 k-points, 5 steps): 22 s on 16 vCPUs (AMD EPYC).", "r²SCAN single point with band energies, 3 runs (36 atoms, 24 k-points): from 20 s (bands at 7 k-points) to 50 s (bands at 59 k-points) on 16 vCPUs (AMD EPYC), summing to 98 s.", "r²SCAN+SOC single point with band energies (36 atoms, 12 k-points, bands at 14 k-points): 57 s on 16 vCPUs (AMD EPYC).", "Together these used 61 vCPU-minutes."]}}